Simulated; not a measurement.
{"formula": "ThB6", "space_group": "Pm-3m", "property": "Seebeck coefficient against doping and temperature", "of": {"carriers": "electrons"}, "method": {"name": "Boltzmann equation at a constant relaxation time, on HSE06's bands with spin–orbit coupling, as our own script fitted them to its levels and r²SCAN's", "program": "The DFT code and BoltzTraP2 26.3.1", "known_error": "In our tests on five undoped semimetals at 300 K, it had the wrong sign in two, and missed the measured coefficients by 8 to 79 μV/K, while it gave another, Fe₂VAl, a false gap of about 1 eV. In later tests with the DFT code on ScAs and WSi₂, whose bands overlap by over 1 eV, it had the right signs, and missed their small coefficients by up to 7 μV/K. Our only test on a doped crystal whose bands overlap by over 0.1 eV in r²SCAN was Cu₃SbSe₄, which is really a semiconductor, and there it missed measured coefficients by up to 370 μV/K."}, "notes": ["Each mass is that of one parabolic band with as many electrons and the same conductivity or Seebeck coefficient. Those are of the electrons alone, and count the undoped crystal's own among them. The Seebeck mass is null where no such band was found.", "While one sign of carrier conducts, the coefficient depends on how the relaxation time changes with energy, and not on its length. The second set of values has scattering in proportion to the density of states, which in doped crystals missed measurements by more, nearly always falling short, and sometimes had the wrong sign. Among undoped semimetals it had the measured sign in CoSi, NbP, NbAs, TaAs and ScAs, but on r²SCAN's bands not in Fe₂VAl.", "Doping only moves the Fermi level in the static crystal's bands, which is crude at 10²¹ per cm³. Phonon drag and polarons are left out, and whether the crystal can be so doped or so heated isn't calculated."], "caution": "Some of these results are doubtful; see the notes after them.", "values": {"seebeck_coefficient_microvolt_per_K": null}, "structure": {"cell": {"a": 4.108}, "sites": [["Th", "1a", 0, 0, 0], ["B", "6f", 0.1976, 0.5, 0.5]], "relaxed_in": "r²SCAN", "starting_structure": "a calculated one from the Materials Project"}, "ground_state": {"method": "r²SCAN", "program": "dft", "energy_above_hull_meV_per_atom": 0, "magnetic_order": "none"}, "notes_on_the_results": {"notes": ["The fit to HSE06's levels misses by more than our check allows. The interpolation misses further points by about 17 meV, which is more than our check allows. So the figures are only a guide, and aren't counted as this crystal's values.", "The bands are r²SCAN's, corrected by a fit to HSE06's own levels at 98 k-points. Near the edges the fit misses a point that is left out of it by about 32 meV, on average.", "The bands have an overlap of 2.76 eV, against an overlap of 2.09 eV in r²SCAN with spin–orbit coupling. A narrow gap or an overlap can change much with the method, and these results with it. HSE06 places f bands only roughly, so these results would be unreliable if the narrow f bands of Th lay near a band edge, which this calculation doesn't tell.", "Within 0.3 eV of their bottom, the conduction bands have minima at a point near k = (0.22, 0.22, 0) (12 valleys) and at Γ (one valley, shared by 2 bands, 0.14 eV higher). Here k is in the reciprocal axes of the conventional cell. Valleys with a barrier of under 15 meV between them count as one.", "BoltzTraP2 interpolated the bands from 719 k-points that symmetry leaves distinct, and misses further points in and around the overlap by about 17 meV.", "If the real crystal has a gap, even HSE06 may leave it too narrow or closed, since the structure was relaxed without one, which can move the bonds that set it.", "The undoped crystal's own electrons and holes change the coefficient by 10 μV/K or more up to 10²¹ per cm³ at 300 K, up to 10²¹ at 600 K and up to 10²¹ at 900 K, and the second set's often at heavier doping and lower temperature too. Those values hang on the overlap, and on giving electrons and holes the same relaxation time.", "The undoped values hang on the overlap, and the coefficient above all on the assumption that electrons and holes have the same relaxation time. At 300, 600 and 900 K the two sets disagree even in its sign, so the bands alone don't settle it.", "The highest power factor is sought among the dopings of 10¹⁷ to 10²¹ per cm³ that give the coefficient the carriers' own sign, and leave the Fermi level within 0.5 eV of the overlap. At 300, 600 and 900 K it is still rising at one of those limits. At 300, 600 and 900 K its coefficient is under 100 μV/K in size, so the carriers' own conduction of heat would leave a poor thermoelectric."]}, "run_times": {"this_property": ["r²SCAN+SOC single point with band energies, 5 runs (7 atoms, 686 k-points): from 4 s (bands at 48 k-points) to 13 s (bands at 250 k-points) on 16 vCPUs (AMD EPYC), summing to 47 s.", "r²SCAN+SOC single point with band energies, 2 runs (7 atoms, 686 k-points): 6 s (bands at 9 k-points) and 8 s (bands at 10 k-points) on 4 vCPUs (Intel Xeon).", "Gaussian-process model of a hybrid's correction to the bands, 5 runs: 2 s each on 4 vCPUs (AMD EPYC), summing to 10 s.", "HSE06+SOC single point with band energies, 4 runs (7 atoms, 5×5×5 k-mesh, light settings): from 21 s to 64 s (both of those: bands at 20 k-points) on 16 vCPUs, summing to 2.6 min.", "BoltzTraP2, band interpolation and Boltzmann transport (7 atoms, 11 bands, 719 irreducible k-points): 48 s on 4 vCPUs (AMD EPYC).", "BoltzTraP2, band interpolation and search for valleys (7 atoms, 11 bands, 719 irreducible k-points): 40 s on 4 vCPUs (AMD EPYC).", "Together these used 61 vCPU-minutes."]}}